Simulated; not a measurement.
{"formula": "Mg5ZnIn", "space_group": "P4/mmm", "property": "plasma frequency and Fermi velocity", "method": {"name": "r²SCAN", "program": "The DFT code and BoltzTraP2 26.3.1", "known_error": "In our tests on 28 metals, its plasma frequencies missed the measured ones by 13% in the median and were mostly too high, most of all in the magnets Fe and FeSn, at 1.7 and 2.6 times the measured."}, "notes": ["BoltzTraP2 interpolated the bands from 792 irreducible k-points. The sums over the Fermi surface are at 300 K, without spin–orbit coupling. The plasma frequency is Drude's, unscreened. All electrons are taken to have one mean free path λ, which isn't calculated. Correlations that make electrons heavier are left out."], "values": {"plasma_frequency_eV": 6.92, "rms_fermi_velocity_1e5_m_per_s": 10.6, "resistivity_times_mean_free_path_1e-16_ohm_m2": 11.5, "lowest_plasma_frequency_eV": 6.91, "highest_plasma_frequency_eV": 6.92, "resistivity_times_mean_free_path_along_best_axis_1e-16_ohm_m2": 11.2, "resistivity_times_mean_free_path_along_worst_axis_1e-16_ohm_m2": 12.0}, "structure": {"cell": {"a": 4.531, "c": 7.553}, "sites": [["Mg", "1a", 0, 0, 0], ["Mg", "4i", 0, 0.5, 0.2919], ["Zn", "1d", 0.5, 0.5, 0.5], ["In", "1c", 0.5, 0.5, 0]], "relaxed_in": "r²SCAN", "starting_structure": "a calculated one from the Alexandria database"}, "ground_state": {"method": "r²SCAN", "program": "dft", "energy_above_hull_meV_per_atom": 67, "magnetic_order": "none"}, "notes_on_the_results": {"notes": ["The plasma frequency is 6.91 eV in the ab plane and 6.92 along c, with a root mean square of 6.92. On their own k-mesh, these sums have 0.36 states per eV and atom at the Fermi level.", "The resistivity times λ is 11.2 × 10⁻¹⁶ Ω m² in the ab plane and 12.0 along c, with a harmonic mean of 11.5."]}, "run_times": {"this_property": ["r²SCAN single point with band energies, 2 runs (7 atoms, 294 k-points): 8 s (bands at 60 k-points) and 16 s (bands at 129 k-points) on 4 vCPUs (Intel Xeon).", "r²SCAN single point with band energies, 5 runs (7 atoms, 294 k-points): from 4 s (bands at 324 k-points) to 23 s (bands at 320 k-points) on 16 vCPUs, summing to 45 s.", "BoltzTraP2, band interpolation and Boltzmann transport, 4 runs (7 atoms, 6 bands): from 17 s (792 irreducible k-points) to 27 s (60 irreducible k-points) on 4 vCPUs (Intel Xeon), summing to 85 s.", "Together these used 19 vCPU-minutes."]}}